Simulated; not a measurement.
{"series": "β-Hydride elimination from OMe in M(NMe2)3(OMe), in the gas", "what_changes": "the central atom, M", "about": "These values are gathered from the members' own records, and the series may have further members that aren't given here. A pair of members is compared in the methods that have both. The methods disagree on it if two put it in opposite orders, each by more than any stated margin, and it's otherwise too close to tell if one is within that margin. Signs are counted likewise. A percentage is null where the mean size is within the margin. Agreement between methods doesn't show that they're right.", "quantities": [{"quantity": "the reaction's enthalpy at 298 K, in kJ/mol", "methods_and_checks": ["Single points, in Gaussian bases, on PBE0-D3(BJ) structures, with shared vibrational and spin–orbit terms. CCSD(T) is in a triple-zeta basis, with MP2's correction to quadruple zeta. A member may never have been made. The check that follows covers only the members that are marked as within it. On 16 measured enthalpies of reductive elimination (of H2, CH4, SiH4 or a halogen, mostly from groups 13 and 14), ωB97M-V is off by a mean of 11 kJ/mol (3.7%), and passes the marks that were set beforehand."], "members": [{"member": "Ti(NMe2)3(OMe)", "ωB97M-V": 238.9, "PBE0-D3(BJ)": 253.8, "r²SCAN-D4": 256.5, "ωB97M(2)": 243.9, "CCSD(T)": 243.9}, {"member": "Zr(NMe2)3(OMe)", "ωB97M-V": 249.5, "PBE0-D3(BJ)": 258.9, "r²SCAN-D4": 257.7, "ωB97M(2)": 250.3, "CCSD(T)": 248.3}, {"member": "Hf(NMe2)3(OMe)", "ωB97M-V": 248.0, "PBE0-D3(BJ)": 257.1, "r²SCAN-D4": 258.0, "ωB97M(2)": 248.9, "CCSD(T)": 254.5}, {"member": "Si(NMe2)3(OMe)", "ωB97M-V": 207.6, "PBE0-D3(BJ)": 209.5, "r²SCAN-D4": 211.1, "ωB97M(2)": 202.7, "CCSD(T)": 204.2}], "agreement": {"margin": 4.0, "all methods": {"on_each_member's_sign": {"agree": 4, "disagree": 0}, "on_each_pair's_order": {"agree": 3, "disagree": 0, "too_close_to_tell": 3}}, "PBE0-D3(BJ) against ωB97M-V": {"on_each_member's_sign": {"agree": 4, "disagree": 0}, "on_each_pair's_order": {"agree": 4, "disagree": 0, "too_close_to_tell": 2}, "mean_difference": 8.83, "mean_absolute_difference_as_percent_of_the_mean_size": 3.7, "mean_absolute_difference_in_changes_between_members_as_percent_of_their_mean_size": 29.2}, "r²SCAN-D4 against ωB97M-V": {"on_each_member's_sign": {"agree": 4, "disagree": 0}, "on_each_pair's_order": {"agree": 3, "disagree": 0, "too_close_to_tell": 3}, "mean_difference": 9.82, "mean_absolute_difference_as_percent_of_the_mean_size": 4.2, "mean_absolute_difference_in_changes_between_members_as_percent_of_their_mean_size": 32.7}, "ωB97M(2) against ωB97M-V": {"on_each_member's_sign": {"agree": 4, "disagree": 0}, "on_each_pair's_order": {"agree": 5, "disagree": 0, "too_close_to_tell": 1}, "mean_difference": 0.45, "mean_absolute_difference_as_percent_of_the_mean_size": 1.2, "mean_absolute_difference_in_changes_between_members_as_percent_of_their_mean_size": 22.1}, "CCSD(T) against ωB97M-V": {"on_each_member's_sign": {"agree": 4, "disagree": 0}, "on_each_pair's_order": {"agree": 5, "disagree": 0, "too_close_to_tell": 1}, "mean_difference": 1.73, "mean_absolute_difference_as_percent_of_the_mean_size": 1.7, "mean_absolute_difference_in_changes_between_members_as_percent_of_their_mean_size": 26.6}}}, {"quantity": "the saddle point's enthalpy over the separate reactants at 298 K, in kJ/mol", "methods_and_checks": ["Single points, in Gaussian bases, on PBE0-D3(BJ) structures, with shared vibrational and spin–orbit terms. CCSD(T) is in a triple-zeta basis, with MP2's correction to quadruple zeta. A member may never have been made. The check that follows covers only the members that are marked as within it. A check on 9 measured activation energies (of β-hydride elimination from alkyls of B, Al and Ga, and of the decay of SiH4, Si2H6 and GeH4) missed its marks, as only 5 gave a saddle in PBE0. With ωB97M-V added for such saddles, 9 of the same cases give one, and ωB97M-V is off by a mean of 10 kJ/mol (6.3%), and most on Si2H6, whose saddle lies under its products. Its changes between like molecules are 83% off, and too few are clear for a verdict."], "members": [{"member": "Ti(NMe2)3(OMe)", "ωB97M-V": 241.4, "PBE0-D3(BJ)": 243.0, "r²SCAN-D4": 239.4, "ωB97M(2)": 242.3, "CCSD(T)": 242.8}, {"member": "Zr(NMe2)3(OMe)", "note": "In enthalpy the saddle lies below the separate products, so parting those takes more than this barrier.", "ωB97M-V": 235.9, "PBE0-D3(BJ)": 239.0, "r²SCAN-D4": 235.3, "ωB97M(2)": 237.5, "CCSD(T)": 235.6}, {"member": "Hf(NMe2)3(OMe)", "note": "In enthalpy the saddle lies below the separate products, so parting those takes more than this barrier.", "ωB97M-V": 233.5, "PBE0-D3(BJ)": 246.7, "r²SCAN-D4": 243.6, "ωB97M(2)": 235.4, "CCSD(T)": 241.2}, {"member": "Si(NMe2)3(OMe)", "ωB97M-V": 312.5, "PBE0-D3(BJ)": 299.8, "r²SCAN-D4": 293.6, "ωB97M(2)": 313.1, "CCSD(T)": 316.9}], "agreement": {"margin": 4.0, "all methods": {"on_each_member's_sign": {"agree": 4, "disagree": 0}, "on_each_pair's_order": {"agree": 3, "disagree": 1, "too_close_to_tell": 2}}, "PBE0-D3(BJ) against ωB97M-V": {"on_each_member's_sign": {"agree": 4, "disagree": 0}, "on_each_pair's_order": {"agree": 3, "disagree": 0, "too_close_to_tell": 3}, "mean_difference": 1.3, "mean_absolute_difference_as_percent_of_the_mean_size": 3.0, "mean_absolute_difference_in_changes_between_members_as_percent_of_their_mean_size": 32.7}, "r²SCAN-D4 against ωB97M-V": {"on_each_member's_sign": {"agree": 4, "disagree": 0}, "on_each_pair's_order": {"agree": 4, "disagree": 1, "too_close_to_tell": 1}, "mean_difference": -2.85, "mean_absolute_difference_as_percent_of_the_mean_size": 3.1, "mean_absolute_difference_in_changes_between_members_as_percent_of_their_mean_size": 36.5}, "ωB97M(2) against ωB97M-V": {"on_each_member's_sign": {"agree": 4, "disagree": 0}, "on_each_pair's_order": {"agree": 5, "disagree": 0, "too_close_to_tell": 1}, "mean_difference": 1.25, "mean_absolute_difference_as_percent_of_the_mean_size": 0.5, "mean_absolute_difference_in_changes_between_members_as_percent_of_their_mean_size": 1.9}, "CCSD(T) against ωB97M-V": {"on_each_member's_sign": {"agree": 4, "disagree": 0}, "on_each_pair's_order": {"agree": 4, "disagree": 0, "too_close_to_tell": 2}, "mean_difference": 3.3, "mean_absolute_difference_as_percent_of_the_mean_size": 1.3, "mean_absolute_difference_in_changes_between_members_as_percent_of_their_mean_size": 11.1}}}]}